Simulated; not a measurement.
{"formula": "Zn2InAl", "space_group": "R-3m", "property": "orbital make-up of the electronic states", "method": {"name": "r²SCAN, with Löwdin's projections of the states", "program": "our DFT code", "known_error": "In our tests on 61 crystals, our DFT code and VASP agreed within 0.05 eV on a centre and 1 point on a share nine times in ten, but another choice of orbitals often changes a share by 10 to 60% of itself, and typically moves a centre by 0.1 eV, or by 0.3 for an early metal's d and 0.7 for a metal's p."}, "notes": ["Our DFT code projects the states on free atoms' orbitals, made orthogonal by Löwdin's method, and our own script averages over energy, so counts and shares are approximate.", "A shell's centre is the mean energy of the middle 80% of its filled states, over all its element's atoms, and its marks are the means around their 10% and 90% points. Its count includes its share of the bonds, so a formally empty shell has one too.", "In our tests against measurement (in arXiv:1505.05245 and arXiv:2007.11150), r²SCAN put the d states of Zn and Cd 1.6 to 3.2 eV too high.", "Energies are from the Fermi level, and states are counted down to −17 eV. A shell may have gaps between its marks, so its centre is a mean and needn't be a level. Weight in a distant band can pull a mark far out, and the centre too.", "Densities of states are of both spins, and are converged to about 5%, except beside narrow peaks and in dips. Those at the Fermi level are averaged over about 0.1 eV, so beside a steep edge they take in its tail.", "The rest of the states lies in shells that aren't named, such as most elements' outer s, or in no orbital, as between the atoms. Most metals' empty p shells aren't projected on, so their neighbours' counts and shares take in part of that weight.", "These states are calculated without spin–orbit coupling, which would split In 5p."], "structure": {"cell": {"a": 3.159, "c": 25.038}, "sites": [["Zn", "6c", 0, 0, 0.2443], ["In", "3a", 0, 0, 0], ["Al", "3b", 0, 0, 0.5]], "relaxed_in": "r²SCAN", "starting_structure": "a calculated one from the Alexandria database"}, "values": {"filled_shells": {"Zn 3d": {"electrons_per_atom": 10.0, "centre_eV": -7.84, "lower_mark_eV": -8.1, "upper_mark_eV": -7.6}, "In 5s": {"electrons_per_atom": 1.3, "centre_eV": -5.51, "lower_mark_eV": -9.7, "upper_mark_eV": -1.3}, "In 5p": {"electrons_per_atom": 2.5, "centre_eV": -4.01, "lower_mark_eV": -8.6, "upper_mark_eV": -0.8}, "Al 3p": {"electrons_per_atom": 2.7, "centre_eV": -3.93, "lower_mark_eV": -8.2, "upper_mark_eV": -0.8}}, "states_at_the_fermi_level_per_eV_per_atom": 0.27, "mean_states_per_eV_per_atom_in_ranges_from_the_fermi_level": {"−1.5 to 0 eV": 0.31, "−0.3 to 0 eV": 0.27, "0 to 0.3 eV": 0.29, "0 to 1.5 eV": 0.34}, "shares_at_the_fermi_level_percent": {"Al 3p": 26, "In 5p": 24, "In 5s": 9, "Zn 3d": 2, "the rest": 39}, "states_at_the_fermi_level_per_eV_per_atom_of_its_element": {"Zn 3d": 0.009, "In 5s": 0.1, "In 5p": 0.26, "Al 3p": 0.28}}, "ground_state": {"method": "r²SCAN", "program": "our DFT code", "energy_above_hull_meV_per_atom": 119, "magnetic_order": "none"}, "notes_on_the_results": {"notes": ["Within 1.5 eV of the Fermi level the density of states, per eV and atom and averaged over about 0.1 eV, is highest (0.39) at +1.35 eV. Within 1.5 eV of the Fermi level it is lowest (0.27) at the Fermi level."]}, "run_times": {"this_property": ["Our DFT code, r²SCAN single point with density of states (4 atoms, 13×13×13 k-mesh, 24×24×24 k-mesh for the density of states): 27 s on 16 vCPUs (Intel Xeon)."]}}